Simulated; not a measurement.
{"formula": "BaSr4Pd", "space_group": "C2/m", "property": "relaxed structure and formation energy", "method": {"name": "r²SCAN", "program": "dft", "known_error": "On alloys and other crystals with few anions or none in our tests, it missed measured formation enthalpies by 0.05 eV per atom and volumes by 1.5% on average. Its competing phases and elements may have used any of our builds. Put on one zero, their energies agreed within 0.13 meV per atom in nine of ten, but about one magnetic run in fifty ended in another state."}, "notes": ["A learned potential took the relaxation's first steps, and DFT finished it. No distortion of lower symmetry was looked for, except any that an order of spins or orbitals brings, so the crystal may be unstable against one.", "The hull is built from a list of measured and predicted phases of these elements, in the same method. Most of those were relaxed by a learned potential and then loosely by DFT, which in a few left the potential's cell as it was.", "In our tests the cohesive energies of 22 transition metals missed by 0.4 eV per atom on average, and a compound carries its elements' errors in proportion.", "The states at the Fermi level are averaged over about 0.1 eV.", "A label such as Sr1 counts that element's sites, in the structure's order.", "The formation energy is relative to bcc Ba, fcc Sr (ferromagnetic in r²SCAN, unlike the real metal; the moments lower that metal by about 8 meV per Sr atom) and fcc Pd (ferromagnetic in r²SCAN, unlike the real metal; the moments lower that metal by about 10 meV per Pd atom).", "r²SCAN can give a metal moments that are too large, or that the real one lacks, and can choose the wrong order."], "caution": "Some of these results are doubtful; see the notes after them.", "values": {"formation_energy_eV_per_atom": -0.203, "energy_above_hull_meV_per_atom": 47, "cohesive_energy_eV_per_atom": 2.42, "band_gap_eV": 0.0, "states_at_fermi_level_per_eV_per_atom": 0.67, "unenhanced_sommerfeld_coefficient_mJ_per_K2_per_mol_of_atoms": 1.57, "density_g_per_cm3": 3.35, "volume_Å3_per_atom": 49.03, "magnetic_order": "ferromagnetic", "kind_of_order_is_decided_in_this_method": false, "net_moment_μB_per_formula_unit": 0.2, "dimensions_of_bonding": 3, "is_polar": false, "nearest_neighbours_Å": {"Pd–Pd": 2.81, "Sr–Pd": 3.04, "Ba–Sr": 4.22}, "neighbours": {"Ba": "12 Sr at 4.22 to 4.66 Å [anticuboctahedron]", "Sr1": "2 Pd at 3.08 Å (97° apart), 8 Sr at 3.96 to 4.35 Å and 2 Ba at 4.43 Å", "Sr2": "1 Pd at 3.49 Å, 4 Sr (2 at 4.00 and 2 at 4.15 Å) and 4 Ba (2 at 4.22, 1 at 4.34 and 1 at 4.39 Å)", "Sr3": "2 Pd at 3.04 and 3.35 Å (52° apart), 7 Sr at 3.96 to 4.63 Å and 3 Ba (1 at 4.34, 1 at 4.53 and 1 at 4.66 Å)", "Pd": "1 Pd at 2.81 Å and 7 Sr at 3.04 to 3.49 Å"}, "lowest_mixture_of_other_formulas": [{"formula": "Sr6Pd", "space_group": "Pnma", "share_of_atoms": 0.693, "formation_energy_eV_per_atom": -0.217, "structure_is_from": "Alexandria"}, {"formula": "Ba2SrPd", "space_group": "Immm", "share_of_atoms": 0.271, "formation_energy_eV_per_atom": -0.367, "structure_is_from": "Alexandria"}, {"formula": "Ba13Sr2", "space_group": "P-1", "share_of_atoms": 0.036, "formation_energy_eV_per_atom": -0.022, "structure_is_from": "Alexandria"}], "energy_above_that_mixture_meV_per_atom": 47}, "structure": {"cell": {"a": 20.28, "b": 8.363, "c": 7.25, "beta": 106.86}, "sites": [["Ba", "4i", 0.1992, 0, 0.1811], ["Sr", "4g", 0, 0.257, 0], ["Sr", "4i", 0.3243, 0, 0.7863], ["Sr", "8j", 0.1041, 0.2563, 0.6152], ["Pd", "4i", 0.4797, 0, 0.6695]], "relaxed_in": "r²SCAN", "before_relaxation": {"source": "a calculated one from the Alexandria database", "space_group": "C2/m", "cell": {"a": 19.89, "b": 8.409, "c": 7.205, "beta": 107.25}, "sites": [["Ba", "4i", 0.1976, 0, 0.1832], ["Sr", "4g", 0, 0.2535, 0], ["Sr", "4i", 0.323, 0, 0.7909], ["Sr", "8j", 0.1063, 0.2541, 0.6132], ["Pd", "4i", 0.4789, 0, 0.6726]]}}, "notes_on_the_results": {"notes": ["Another structure of this formula, one from Alexandria in space group C2/c, lies 36 meV per atom below the crystal. That structure has a formation energy of −0.239 eV per atom and 49.3 Å³ per atom, and is listed with 12 atoms in its primitive cell. On its own mesh of k-points, that structure's gap is zero in r²SCAN.", "The magnetic order is undecided, since no order with opposed spins was tried."]}, "run_times": {"relaxation_and_ground_state": ["The learned potential PET-MAD, first guess at the structure, which DFT may not use (12 atoms): 16 s on 4 vCPUs (AMD EPYC).", "r²SCAN single point, 2 runs (12 atoms): 21 s (60 k-points, light settings) and 72 s (16 k-points, spin-polarised) on 4 vCPUs (Intel Xeon).", "r²SCAN single point, 2 runs (12 atoms, 60 k-points, spin-polarised, light settings): 27 to 41 s each on 16 vCPUs (Intel Xeon).", "r²SCAN relaxation, 4 runs (12 atoms): from 16 s (75 k-points, 6 steps) to 3.2 min (160 k-points, spin-polarised, 4 steps) on 16 vCPUs, summing to 6.2 min.", "r²SCAN single point with band energies (12 atoms, 160 k-points, bands at 114 k-points, spin-polarised): 87 s on 16 vCPUs (AMD EPYC).", "Together these used 2.5 vCPU-hours."]}}